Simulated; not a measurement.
{"formula": "GaAl2CrS6", "space_group": "C2/c", "property": "phonon spectrum", "method": {"name": "harmonic phonons by finite displacements in r²SCAN", "program": "The DFT code for the forces and phonopy 4.13 for the interpolation, with our own scripts for the force constants and sums", "known_error": "In our tests of r²SCAN on magnetic insulators, mostly with a U, the highest optical frequency at Γ, without any longitudinal shift, was typically 1% from the measured one and at worst 35% (17 crystals), and the entropy, which lacks the spins' part, up to 22% too low (4)."}, "notes": ["The force constants are from frozen waves at 6 distinct wavevectors, on a superlattice that is at least 12 Å across.", "The LO–TO splitting is from Born charges and ε∞ found by perturbation theory with PBEsol+U, on the crystal as relaxed in PBEsol+U, with a U of 2.8 eV on Cr, so the longitudinal modes and the highest frequency are less sure than the rest.", "The optical frequencies at Γ are without the shift of the longitudinal modes.", "The sums over the modes are given whether or not the crystal survives to each temperature, and leave out anharmonicity, thermal expansion and the spins' part.", "An instability between the calculated wavevectors could be missed, as could a weak one to a uniform strain.", "The Debye temperature is that of a Debye spectrum with the same mean frequency, and can lie far from the usual one, which rests on the sound waves.", "The dispersion's lines are in the reciprocal axes of the conventional cell, and run from Γ up to the wave that doubles the primitive cell. A point with * is interpolated, which is least sure for the lowest branches, and can make a real mode imaginary. At ζ = 0 the longitudinal modes have their shift for that direction.", "Wavevectors q are in the reciprocal axes of the conventional cell.", "The remaining notes are on the crystal's structure and ground state.", "r²SCAN can choose the wrong magnetic order, or give one to a crystal that really has none."], "caution": "The crystal's structure or ground state is in some doubt; see the notes after the results.", "values": {"has_imaginary_modes": false, "highest_frequency_cm-1": 518, "optical_frequencies_at_gamma_cm-1": [85, 96, 100, 101, 102, 111, 116, 131, 132, 132, 134, 144, 149, 156, 163, 168, 179, 184, 205, 209, 214, 220, 223, 229, 235, 237, 247, 254, 254, 260, 265, 274, 284, 291, 299, 305, 306, 307, 309, 316, 325, 356, 357, 367, 371, 378, 406, 408, 415, 451, 455, 459, 461, 463, 471, 474, 478], "highest_longitudinal_frequency_at_gamma_cm-1": 518, "frequencies_at_zone_boundary_cm-1": {"q = (1/2, 1/2, 0)": [66, 69, 71, 76, 90, 102, 102, 112, 112, 116, 126, 132, 138, 142, 149, 149, 153, 163, 173, 176, 187, 196, 203, 211, 214, 219, 225, 226, 240, 245, 253, 262, 268, 269, 274, 283, 289, 293, 300, 303, 308, 312, 320, 324, 362, 366, 369, 373, 397, 404, 410, 424, 449, 457, 459, 460, 464, 467, 472, 512], "q = (1, 0, 0)": [67, 69, 81, 83, 87, 99, 103, 107, 110, 116, 128, 138, 142, 146, 147, 154, 158, 168, 169, 172, 182, 192, 207, 216, 218, 221, 226, 230, 234, 237, 249, 259, 260, 263, 279, 283, 284, 293, 296, 299, 304, 313, 324, 329, 368, 369, 375, 379, 394, 400, 405, 444, 449, 459, 460, 464, 465, 465, 481, 487], "q = (1/2, 1/2, 1/2)": [79, 85, 89, 93, 100, 103, 106, 112, 118, 120, 123, 125, 132, 138, 147, 151, 162, 163, 171, 175, 190, 198, 206, 208, 215, 218, 229, 230, 238, 239, 242, 251, 256, 262, 272, 274, 282, 295, 295, 300, 305, 308, 330, 331, 358, 371, 373, 379, 396, 396, 410, 412, 459, 459, 464, 466, 475, 477, 482, 487], "q = (0, 0, 1/2)": [81, 81, 86, 86, 92, 92, 113, 113, 121, 121, 129, 129, 134, 134, 142, 142, 167, 167, 171, 171, 183, 183, 206, 206, 221, 221, 225, 225, 239, 239, 244, 244, 266, 266, 281, 281, 286, 286, 300, 300, 305, 305, 332, 332, 363, 363, 376, 376, 397, 397, 404, 404, 462, 462, 464, 464, 474, 474, 487, 487], "q = (1, 0, 1/2)": [84, 84, 93, 93, 97, 97, 112, 112, 119, 119, 122, 122, 136, 136, 142, 142, 159, 159, 187, 187, 190, 190, 211, 211, 221, 221, 227, 227, 241, 241, 250, 250, 260, 260, 272, 272, 287, 287, 292, 292, 302, 302, 328, 328, 364, 364, 378, 378, 401, 401, 415, 415, 461, 461, 466, 466, 472, 472, 482, 482]}, "dispersion_cm-1": {"(ζ, 0, 0)": {"ζ = 0": [0, 0, 0, 85, 96, 100, 102, 109, 116, 121, 131, 132, 132, 134, 144, 150, 156, 163, 168, 182, 184, 205, 209, 214, 220, 223, 229, 235, 237, 247, 254, 254, 260, 265, 274, 284, 291, 299, 305, 306, 307, 309, 316, 325, 356, 357, 367, 371, 406, 408, 415, 436, 451, 455, 459, 461, 464, 471, 474, 478], "ζ = 1/2*": [46, 48, 81, 87, 92, 98, 104, 107, 112, 118, 119, 135, 140, 141, 142, 151, 154, 168, 170, 182, 188, 197, 197, 218, 218, 222, 227, 229, 243, 245, 246, 258, 260, 270, 272, 282, 293, 296, 301, 302, 303, 312, 320, 327, 365, 366, 370, 372, 398, 406, 409, 441, 449, 457, 459, 463, 464, 465, 476, 488], "ζ = 1": [67, 69, 81, 83, 87, 99, 103, 107, 110, 116, 128, 138, 142, 146, 147, 154, 158, 168, 169, 172, 182, 192, 207, 216, 218, 221, 226, 230, 234, 237, 249, 259, 260, 263, 279, 283, 284, 293, 296, 299, 304, 313, 324, 329, 368, 369, 375, 379, 394, 400, 405, 444, 449, 459, 460, 464, 465, 465, 481, 487]}, "(0, ζ, 0)": {"ζ = 0": [0, 0, 0, 85, 100, 100, 101, 102, 111, 116, 131, 132, 132, 144, 145, 149, 156, 163, 168, 179, 184, 205, 209, 215, 220, 223, 230, 235, 237, 247, 254, 254, 260, 265, 282, 284, 299, 299, 305, 306, 307, 311, 316, 325, 357, 358, 367, 371, 378, 406, 408, 415, 451, 455, 459, 461, 463, 471, 474, 518], "ζ = 1/2*": [46, 66, 82, 89, 91, 94, 97, 98, 114, 116, 126, 136, 138, 143, 146, 149, 156, 156, 176, 180, 185, 200, 201, 210, 216, 219, 231, 234, 240, 243, 251, 255, 258, 272, 277, 283, 290, 297, 298, 307, 308, 311, 319, 324, 361, 364, 373, 374, 384, 401, 404, 435, 449, 457, 459, 459, 464, 469, 473, 512], "ζ = 1": [67, 69, 81, 83, 87, 99, 103, 107, 110, 116, 128, 138, 142, 146, 147, 154, 158, 168, 169, 172, 182, 192, 207, 216, 218, 221, 226, 230, 234, 237, 249, 259, 260, 263, 279, 283, 284, 293, 296, 299, 304, 313, 324, 329, 368, 369, 375, 379, 394, 400, 405, 444, 449, 459, 460, 464, 465, 465, 481, 487]}, "(0, 0, ζ)": {"ζ = 0": [0, 0, 0, 85, 96, 100, 101, 102, 116, 116, 131, 132, 133, 134, 144, 151, 156, 163, 168, 183, 184, 205, 209, 214, 221, 223, 229, 235, 237, 247, 254, 254, 260, 265, 274, 284, 291, 300, 305, 306, 307, 309, 325, 327, 356, 357, 367, 376, 381, 406, 408, 415, 451, 455, 461, 462, 471, 474, 478, 492], "ζ = 1/4*": [51, 54, 82, 88, 96, 98, 102, 106, 116, 122, 125, 131, 134, 136, 141, 146, 146, 168, 169, 176, 187, 188, 203, 220, 222, 223, 229, 234, 237, 240, 250, 259, 260, 267, 270, 275, 290, 291, 304, 304, 307, 310, 327, 329, 357, 367, 370, 374, 385, 404, 408, 411, 451, 462, 465, 469, 469, 470, 479, 493], "ζ = 1/2": [81, 81, 86, 86, 92, 92, 113, 113, 121, 121, 129, 129, 134, 134, 142, 142, 167, 167, 171, 171, 183, 183, 206, 206, 221, 221, 225, 225, 239, 239, 244, 244, 266, 266, 281, 281, 286, 286, 300, 300, 305, 305, 332, 332, 363, 363, 376, 376, 397, 397, 404, 404, 462, 462, 464, 464, 474, 474, 487, 487]}}, "density_of_states": {"bin_width_cm-1": 40, "percent_of_modes": [0, 3, 13, 12, 9, 12, 10, 11, 4, 8, 5, 11, 2]}, "mean_frequency_cm-1": 258, "mean_frequency_by_element_cm-1": {"Ga": 142, "Al": 326, "Cr": 230, "S": 260}, "debye_temperature_of_the_mean_frequency_K": 495, "widest_gap_cm-1": 20, "branch_groups": [{"branches": 44, "range_cm-1": [0, 336], "kinetic_energy_percent": {"S": 61, "Ga": 13, "Al": 13, "Cr": 13}}, {"branches": 16, "range_cm-1": [356, 518], "kinetic_energy_percent": {"S": 58, "Al": 39}}], "zero_point_energy_meV_per_atom": 48.0, "vibrational_free_energy_meV_per_atom": {"50 K": 48, "100 K": 46, "200 K": 34, "298 K": 13, "600 K": -92, "1000 K": -289}, "vibrational_entropy_J_per_K_mol_atoms": {"50 K": 1.6, "100 K": 6.4, "200 K": 16.6, "298 K": 24.7, "600 K": 40.7, "1000 K": 53.2}, "isochoric_heat_capacity_J_per_K_mol_atoms": {"50 K": 3.9, "100 K": 10.6, "200 K": 18.5, "298 K": 21.5, "600 K": 24.0, "1000 K": 24.6}, "isochoric_specific_heat_at_298_K_J_per_g_K": 0.585, "mean_on_site_force_constant_N_per_m": {"Ga": 104, "Al": 199, "Cr": 185, "S": 153}, "rms_displacement_along_one_axis_at_298_K_Å": {"Ga": 0.097, "Al": 0.084, "Cr": 0.075, "S": 0.09}, "rms_displacement_along_one_axis_at_0_K_Å": {"Ga": 0.046, "Al": 0.051, "Cr": 0.042, "S": 0.051}, "rms_displacement_by_axis_at_298_K_Å": {"Ga": {"a": 0.105, "b": 0.098, "c": 0.088}, "Al": {"a": 0.085, "b": 0.085, "c": 0.084}, "Cr": {"a": 0.079, "b": 0.074, "c": 0.071}, "S": {"a": 0.097, "b": 0.089, "c": 0.083}}}, "structure": {"cell": {"a": 11.689, "b": 10.721, "c": 6.199, "beta": 100.99}, "sites": [["Ga", "4e", 0, 0.2355, 0.25], ["Al", "8f", 0.1871, 0.0927, 0.7997], ["Cr", "4e", 0, 0.5885, 0.25], ["S", "8f", 0.1106, 0.4149, 0.1216], ["S", "8f", 0.1201, 0.2632, 0.6064], ["S", "8f", 0.1309, 0.0853, 0.124]], "relaxed_in": "r²SCAN", "starting_structure": "a calculated one from the Alexandria database"}, "ground_state": {"method": "r²SCAN", "program": "dft", "energy_above_hull_meV_per_atom": 82, "magnetic_order": "ferromagnetic", "kind_of_order_is_decided_in_this_method": false}, "notes_on_the_results": {"notes": ["The zone's boundary is listed only where a wave doubles the cell. The softest mode there has 41% of its kinetic energy on S, 30% on Ga, 15% on Cr and 13% on Al. Ga moves furthest.", "The forces are those of its calculated ferromagnetic order at 0 K.", "The remaining notes are on the crystal's structure and ground state.", "The magnetic order is undecided, since the lowest states are too close to rank with confidence.", "Without a U, the gap in r²SCAN of a compound with moments on an open d shell can be several times too narrow."]}, "run_times": {"this_property": ["r²SCAN single point, 142 runs (spin-polarised): from 11 s (20 atoms, 64 k-points) to 2.6 min (40 atoms, 32 k-points) on 16 vCPUs, summing to 1.7 h.", "PBEsol+U single point (20 atoms, 30 k-points, spin-polarised): 14 s on 4 vCPUs (Intel Xeon).", "PBEsol+U single point (20 atoms, 108 k-points, spin-polarised): 15 s on 16 vCPUs (Intel Xeon).", "PBEsol+U relaxation (20 atoms, 30 k-points, spin-polarised, 6 steps): 8 s on 16 vCPUs (Intel Xeon).", "PBEsol+U single point with band energies, 3 runs (20 atoms, 108 k-points, spin-polarised): from 8 s (bands at 15 k-points) to 30 s (bands at 118 k-points) on 16 vCPUs, summing to 52 s.", "PBEsol+U DFPT permittivity and Born charges with their ground state (20 atoms, 64 k-points, further k-points of its own for the field's response, spin-polarised): 87 s on 16 vCPUs (Intel Xeon).", "phonopy, phonon spectrum and thermal properties from given force constants (20 atoms): 11 s on 4 vCPUs (Intel Xeon).", "phonopy, phonon density of states from given force constants (20 atoms): 4 s on 4 vCPUs (Intel Xeon).", "phonopy, phonon dispersion from given force constants (20 atoms): 2 s on 4 vCPUs (Intel Xeon).", "Together these used 28 vCPU-hours."]}}